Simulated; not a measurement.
{"formula": "Sr5V2N6", "space_group": "C2/c", "property": "elastic stiffness", "method": {"name": "r²SCAN, from the stresses under strains of about 1% with the atoms relaxed, at 0 K", "program": "dft", "known_error": "In our tests of r²SCAN on semiconductors and insulators without moments, the bulk modulus was typically 6% from the measured one (167 crystals), and the shear modulus 4%, mostly too high (57)."}, "notes": ["The constants are the independent ones, in Voigt's notation, with x along a and y in the plane of a and b.", "The first three moduli are a polycrystal's, as Hill's means of Reuss's and Voigt's bounds, and they give the sound speeds and the Debye temperature. The hydrostatic bulk modulus is a single crystal's, in the limit of zero pressure. The minimum conductivity is Cahill's estimate of what vibrations alone would carry in the same solid fully disordered, at high temperature, and isn't the crystal's.", "An elastically stable crystal can still have unstable vibrations."], "caution": "The crystal's structure or ground state is in some doubt; see the notes after the results.", "structure": {"cell": {"a": 10.336, "b": 6.545, "c": 13.633, "beta": 101.55}, "sites": [["Sr", "4e", 0, 0.1175, 0.25], ["Sr", "8f", 0.069, 0.2404, 0.9977], ["Sr", "8f", 0.1575, 0.4137, 0.7172], ["V", "8f", 0.2245, 0.3632, 0.4263], ["N", "8f", 0.0605, 0.4476, 0.3719], ["N", "8f", 0.1504, 0.0498, 0.642], ["N", "8f", 0.2267, 0.0647, 0.4346]], "relaxed_in": "r²SCAN", "starting_structure": "a calculated one from the Alexandria database"}, "values": {"bulk_modulus_GPa": 84.9, "shear_modulus_GPa": 38.9, "young_modulus_GPa": 101, "poisson_ratio": 0.3, "elastically_stable": true, "elastic_constants_GPa": {"C11": 146, "C12": 64.2, "C13": 49.2, "C22": 114, "C23": 65.8, "C33": 154, "C44": 44.2, "C55": 43.0, "C66": 38.4, "C15": -2.9, "C25": 0.0, "C35": -21.4, "C46": -8.0}, "density_g_per_cm3": 4.59, "hydrostatic_bulk_modulus_GPa": 84.0, "bulk_modulus_bounds_GPa": [84.0, 85.8], "shear_modulus_bounds_GPa": [37.1, 40.8], "universal_anisotropy_index": 0.51, "bulk_over_shear_modulus": 2.18, "young_moduli_along_x_y_z_GPa": [109, 69.6, 104], "linear_compressibilities_along_x_y_z_per_TPa": [3.61, 4.65, 3.64], "longitudinal_sound_speed_km_per_s": 5.46, "transverse_sound_speed_km_per_s": 2.91, "mean_sound_speed_km_per_s": 3.25, "debye_temperature_K": 374, "minimum_lattice_thermal_conductivity_W_per_m_K": 0.94}, "ground_state": {"method": "r²SCAN", "program": "dft", "energy_above_hull_meV_per_atom": 66, "magnetic_order": "none"}, "notes_on_the_results": {"notes": ["The remaining notes are on the crystal's structure and ground state.", "In r²SCAN, a gap as narrow as this crystal's is often half the real one, or less."]}, "run_times": {"this_property": ["r²SCAN relaxation in a fixed cell for the elastic constants, 9 runs (26 atoms, 128 k-points): from 46 s (4 steps) to 2.3 min (5 steps) on 16 vCPUs (Intel Xeon), summing to 14 min."]}}